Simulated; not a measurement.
{"film": "amorphous In–Ga–Zn oxide (In:Ga:Zn = 1:4:1)", "defect": "one added H", "method": "Plane-wave PAW DFT in VASP 6.6.1, with the potentials In_d, Ga_d_GW, Zn, O and H, at 450 eV, in a periodic amorphous cell of about 72 metal atoms, made self-consistent at the one k-point (¼, ¼, ¼). Each run begins with a rough one in PBEsol, which in a charged cell gives a BRMIX warning, as it starts from neutral atoms. Every run is a single point at a structure that r²SCAN relaxed in our DFT code, in a cell that a learned potential had quenched. A defect's structure is a minimum from a search about one site. It needn't be the lowest there, nor its charge the stable one. The cell has one defect for about 100 O, and a uniform background cancels any charge. Its O are matched to the perfect film's by the least movement, which also names any vacant site, and a distance from the defect is from the nearest of that site and its H. r²SCAN and LAK are meta-GGAs, and HSE06 is a screened hybrid. A quadrupole coupling, as NMR sees it, is C_Q = eQV_zz/h, where V_zz is the largest principal value in size of the electric field gradient at the nucleus, with the atoms at rest and no spin. η is that tensor's asymmetry, from 0 to 1, and near 1 the sign of C_Q means little. Q is 2.85783 for ²H, −25.58 for ¹⁷O, 772 for ¹¹⁵In, 107 for ⁷¹Ga and 122 for ⁶⁷Zn, in mb (Pyykkö, Mol. Phys. 116, 1328, 2018), the last good to 8%. The cores are frozen, so their polarisation is left out. The atoms described are any H, any hydroxyl's O, the nearest metal to any H on metal and, where electrons are trapped, the nearby metal or pair of metals whose spheres gain most s electrons in r²SCAN. Beside an H, those must also match the metals that hold the electrons in our DFT code. If that leaves no O or no metal, the most changed one is added, which is that within 4 Å whose 1s level the defect moves most, up or down. In, Ga and Zn count as bonded to O within 2.65, 2.35 and 2.5 Å, and to H within 2.45, 2.2 and 2.25, and H to O within 1.3.", "film's_making": "The film is modelled by 8 cubic, periodic and stoichiometric cells of 174 atoms, with no surface and no hydrogen of their own. A learned potential cooled each from a melt, at 10 K/ps from 1,900 to 700 K, at no pressure. r²SCAN relaxed the cells to zero pressure, though a cube keeps a shear stress of about 1 GPa, and aged them: it put a vacancy (neutral, and +2) or a proton at each O, or a hydride beside each metal atom, relaxed, undid that and relaxed again, and kept any form that was over 0.04 eV lower with no O–O or metal–metal bond. A wider search can still find lower ones. A sputtered or ALD film isn't made so, and its structure may differ.", "known_errors": "Against PySCF's r²SCAN with all electrons in 11 small molecules, the gradients at In, Ga and Zn were on average 10 to 12% too small with the usual potentials, and 2 to 4% with semicore ones, which free the next s and p shells. With either they were about 4% too small at O, and 3% too large at H. In four cells of amorphous InGaZnO₄, semicore potentials raised In's by 10%, Ga's by 9% and Zn's by 4%. No value here is corrected for that. In five defects' cells with the usual potentials, a cutoff of 600 eV or four k-points moved an element's in r²SCAN by under 1% on average. No larger cell was tried, and no second code has repeated a film.", "lab_check": "Against seven measured couplings of Zn, Ga and O in crystalline oxides and hydroxides, r²SCAN's median miss was 20%, which misses our bar of 15%, LAK's 20% and HSE06's 18%. r²SCAN's were 20 to 26% too small at three Ga, 43% at the one Zn, and up to 17% too large at three O. With semicore potentials, which we tried afterwards, its median miss was 18%. We found none at In or H, or in a film.", "series": "Quadrupole couplings: added H atoms in amorphous In–Ga–Zn oxide (In:Ga:Zn = 1:4:1)", "cell": {"name": "cell 4, site 149", "atoms_with_no_defect": "In12 Ga48 Zn12 O102", "side_Å": 12.87, "film's_density_g/cm³": 5.53}, "charge": "−1", "hydrogen_is": "H on metal", "atoms_within_4_Å_of_the_defect_or_described_below,_by_their_numbers_in_this_cell,_xyz_in_Å": "H 174: 0.00 0.00 0.00; Ga 48: -0.26 1.55 0.00; Ga 55: 0.13 -1.05 -1.46; O 99: 1.95 -0.85 -0.74; O 80: -1.73 -1.17 -1.00; O 75: -0.58 1.78 1.77; O 130: 0.77 -0.91 2.36; O 139: -1.79 1.82 -0.93; O 149: 1.14 2.38 -0.86; Zn 62: 2.42 -0.77 1.20; O 118: 0.62 -0.03 -2.91; Ga 23: -0.58 0.30 3.03; In 2: 2.44 0.87 -1.95; Ga 18: -2.96 0.35 -1.29; Ga 34: -2.17 -2.49 0.26; O 155: -2.11 -0.86 2.43; O 170: 2.59 1.08 1.81; O 161: 0.63 -2.86 -1.62; O 153: -0.86 -3.33 1.25; Ga 36: 2.31 -2.86 -0.82; O 74: 2.42 -2.93 1.02; O 104: -3.87 0.83 0.34", "about_this_form": ["This form came from a search for H on metal, which usually isn't the lowest at this charge: in r²SCAN a hydroxyl beside a metal–metal bond is often lower."], "nuclei": [{"nucleus": "²H of atom 174", "is": "an H on metal", "neighbours_(and_how_many_O_each_metal_has)": "Ga at 1.57 Å (3 O), Ga at 1.81 Å (4 O); nearest O at 2.25 and 2.31 Å", "C_Q_MHz": {"r²SCAN": 0.088, "LAK": 0.091, "HSE06": 0.09}, "η": {"r²SCAN": 0.23, "LAK": 0.23, "HSE06": 0.25}}, {"nucleus": "¹⁷O of atom 99", "is": "the most changed O within 4 Å", "neighbours_(and_how_many_O_each_metal_has)": "Ga at 1.97 Å (4 O), Zn at 2.00 Å (5 O), Ga at 2.04 Å (5 O), In at 2.16 Å (6 O); H at 2.25 Å", "from_the_defect_Å": 2.25, "in_the_perfect_film": "Ga at 1.93 Å (4 O), Ga at 1.94 Å (4 O), Zn at 2.14 Å (5 O), In at 2.27 Å (6 O)", "moved_from_there_Å": 1.09, "in_the_perfect_film_in_r²SCAN": {"C_Q_MHz": 2.39, "η": 0.65}, "C_Q_MHz": {"r²SCAN": 3.13, "LAK": 2.98, "HSE06": 3.23}, "η": {"r²SCAN": 0.35, "LAK": 0.35, "HSE06": 0.37}}, {"nucleus": "⁷¹Ga of atom 48", "is": "the nearest metal to an H on metal", "neighbours": "O at 1.81, 1.81 and 1.84 Å; H at 1.57 Å; nearest metal Ga at 3.01 Å", "from_the_defect_Å": 1.57, "in_the_perfect_film": "O at 1.81, 1.83, 1.84 and 1.94 Å; nearest metal Ga at 3.02 Å", "moved_from_there_Å": 0.36, "in_the_perfect_film_in_r²SCAN": {"C_Q_MHz": 19.5, "η": 0.83}, "C_Q_MHz": {"r²SCAN": 5.6, "LAK": -5.7, "HSE06": -5.8}, "η": {"r²SCAN": 1.0, "LAK": 0.98, "HSE06": 0.96}}], "other_atoms_within_4_Å": {"columns": "the atom (and its neighbours), its distance from the defect in Å, C_Q in MHz in the perfect film in r²SCAN, the same here in r²SCAN, LAK and HSE06, and η here in r²SCAN", "rows": ["Ga 55 (4 O and 1 H, was 4 O) 1.81 16.4 12.7 12.7 13.4 0.44", "O 80 (Ga3) 2.32 5.87 5.95 5.74 6.09 0.16", "O 75 (Ga3) 2.57 6.60 6.12 5.75 6.32 0.02", "O 130 (InGaZn) 2.64 5.04 5.14 4.84 5.32 0.90", "O 139 (Ga3) 2.72 4.85 4.40 4.07 4.57 0.42", "O 149 (InGa2Zn) 2.77 2.46 1.97 1.86 2.04 0.94", "Zn 62 (5 O) 2.80 20.6 14.6 14.9 14.8 0.88", "O 118 (InGa2) 2.98 5.16 5.17 4.80 5.38 0.69", "Ga 23 (6 O) 3.10 16.3 13.0 13.3 13.5 0.76", "In 2 (6 O) 3.24 72 125 124 131 0.79", "Ga 18 (5 O) 3.25 14.8 17.5 17.4 18.0 0.69", "Ga 34 (4 O) 3.31 -15.5 -14.7 -14.8 -15.5 0.64", "O 155 (Ga3) 3.33 4.72 5.17 4.99 5.28 0.22", "O 170 (Ga2Zn) 3.35 3.75 3.61 3.34 3.77 0.88", "O 161 (Ga3) 3.35 5.23 4.65 4.23 4.91 0.30", "O 153 (InGa2) 3.66 5.30 5.48 5.13 5.68 0.64", "Ga 36 (5 O, was 4 O) 3.77 -15.0 -11.4 -11.5 -11.7 0.67", "O 74 (InGaZn2) 3.93 3.84 3.34 3.16 3.46 0.59", "O 104 (Ga3) 3.97 6.41 6.35 5.92 6.58 0.10"]}, "run_times": ["r²SCAN ground state, with core levels and field gradients, in VASP, 2 runs (174 to 175 atoms): 909 to 944 s each on 16 vCPUs (AMD EPYC, Intel Xeon).", "LAK ground state, with core levels and field gradients, in VASP (175 atoms): 919 s on 16 vCPUs (AMD EPYC).", "HSE06 ground state, with core levels and field gradients, in VASP (175 atoms): 5,163 s on 16 vCPUs (Intel Xeon)."]}